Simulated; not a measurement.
{"material": "Au2Be", "space_group": "I4/mmm (139)", "method": "Plane-wave PAW DFT in our DFT code, on a perfect, fully ordered crystal, which may really be disordered, or stable only at another pressure or temperature. The main method, r²SCAN, relaxed it at 0 K within its space group, and searched its primitive cell for a lower electronic or magnetic state. Its Fermi surface is in r²SCAN, PBEsol, LAK (the meta-GGA of Lebeda, Aschebrock and Kümmel), HSE06 and r²SCAN with spin–orbit coupling, all from that structure and any moments, with no further search. Spin–orbit coupling is left out unless it's named. The interpolated bands were cut into sheets at a row of energies, for a thermal mean at 295 K, and Chambers's formula was summed over the electrons' semiclassical orbits on them, without magnetic breakdown. Except in any section on phonons, the scattering isn't calculated. Every state is assumed to have either the same mean free path λ or the same relaxation time, whose size then cancels from the weak-field Hall coefficient. In r²SCAN, PBEsol, LAK, HSE06 and r²SCAN with spin–orbit coupling the sheets are the program's coarser ones, since the run with the usual ones failed. The Hall tensors for assumed scattering in r²SCAN, PBEsol, LAK, HSE06 and r²SCAN with spin–orbit coupling, at 295 K, and any bands' parts of them, come instead from further runs, in which our own code summed the weak-field limit of Chambers's formula over the sheets' triangles, with no orbits. Those sheets were cut at the usual accuracy, though in PBEsol, LAK, HSE06 and r²SCAN with spin–orbit coupling without the program's optional refinement.", "definitions": "The Hall tensor R is that of E = (R B) × J, and is negative for electrons. Its mean is a third of its trace. The Hall density is 1/|eR|, from that mean, and counts the carriers only for a single round pocket. ρλ is the resistivity times an equal path, and its mean is that of the mean conductivity. The Hall mobility is the size of the mean R over the mean resistivity, so in an anisotropic metal it mixes directions. It's left out where the anisotropy is extreme, or puts it above the mobility for every choice of axes. The ballistic conductance is per area of the named plane. x lies along a, y in the plane of a and b, and z at right angles to both.", "tests": "Our tests, as shares of a Hall tensor's largest component (or of 0.5e-10 m³/C, if that is more), for assumed scattering: in the main method, finer meshes and sheets moved about 4,000 metals' tensors at 0 K by a median 0.3%, about one in 100 by over 10%, and the worst by 56%. Our own sum over the triangles stands in for the orbits where the usual sheets failed, where ρλ differs over tenfold between directions, or where the tensors at 0 and 295 K lie very far apart. In PBEsol, VASP with BoltzTraP2 repeated 131 cells of up to 8 atoms within a median 2.5% for equal paths and 5% for equal times, though a tenth were over about 20% off, and the worst 73%. The finer settings moved the mean transverse magnetoresistance at 100 T nm by a median 0.3% of itself and up to 20%, where it's over 0.001%. HSE06's k-mesh is twice as coarse as the others', and neither it nor the phonons' meshes were tested.", "lab_check": "Our Hall coefficients missed their lab check, which was fixed beforehand for equal paths. In 15 nonmagnetic compounds at room temperature, two of them silicides and none an aluminide, the main method's differed from the measured ones by a median 59%, with one sign wrong, and 5 of 14 elements' signs were wrong too. For equal times the compounds' differed by 57%, with no sign wrong. With the phonons' own scattering they differed by 39%, with no sign wrong, in the 14 that gave a value. Most of the measurements are of films or were read off figures, and three doubtful ones were left out. Other studies of three of our worst misses, which we looked for only afterwards, differ from those used by up to tenfold and lie nearer to ours, so these figures may overstate our errors up to twofold.", "series": ["The Au–Be system: Hall coefficients", "Crystals in I4/mmm with 2 Au and 1 X in the primitive cell: Hall coefficients"], "doubts": ["Some of these results are doubtful; see the notes after them."], "with_the_phonons'_scattering": {"method": "The linearised Boltzmann equation was solved at 295 K, at each functional's own 0 K lattice and without spin–orbit coupling, with harmonic phonons and their couplings from density-functional perturbation theory. It leaves out thermal expansion, anharmonicity, defects and all other scattering. The mean free path is ρλ over the resistivity, averaged over three axes.", "by_method": {"r²SCAN": {"Hall_coefficient_1e-10_m3_C": {"field along a": -0.575, "field along c": -0.167, "mean": -0.439}, "resistivity_uohm_cm": {"along a": 8.22, "along c": 8.16, "mean": 8.2}, "mean_free_path_nm": 10.6, "Hall_mobility_cm2_V_s": 5.4, "cell_lengths_A": [2.896, 2.896, 10.266]}, "PBEsol": {"Hall_coefficient_1e-10_m3_C": {"field along a": 0.221, "field along c": -0.166, "mean": 0.092}, "resistivity_uohm_cm": {"along a": 6.72, "along c": 6.87, "mean": 6.77}, "mean_free_path_nm": 12.7, "Hall_mobility_cm2_V_s": 1.4, "cell_lengths_A": [2.899, 2.899, 9.995]}, "RPBE": {"Hall_coefficient_1e-10_m3_C": {"field along a": -0.658, "field along c": -0.214, "mean": -0.51}, "resistivity_uohm_cm": {"along a": 9.18, "along c": 9.05, "mean": 9.14}, "mean_free_path_nm": 9.83, "Hall_mobility_cm2_V_s": 5.6, "cell_lengths_A": [2.94, 2.94, 10.417]}}, "the_resistivity's_lab_check": "This method missed its lab check. At room temperature the main method differed from the measured phonon-limited resistivities of 10 compounds by a factor of 1.6 on average (7 too low). Studies of one compound can differ by 70%. It differed from 16 less certain values, most of which include defects' resistance, by a factor of 1.9 on average (15 too low).", "notes_on_the_results": {"doubts": ["With the phonons' scattering, the methods disagree on the mean Hall coefficient's sign."]}}, "Hall_coefficient_at_295_K_for_assumed_scattering_1e-10_m3_C": {"r²SCAN": {"equal_mean_free_paths": {"field along a": -0.434, "field along c": 0.322, "mean": -0.182}, "equal_relaxation_times": {"field along a": -0.497, "field along c": -0.018, "mean": -0.338}}, "PBEsol": {"equal_mean_free_paths": {"field along a": -0.392, "field along c": 0.352, "mean": -0.144}, "equal_relaxation_times": {"field along a": -0.447, "field along c": -0.029, "mean": -0.308}}, "LAK": {"equal_mean_free_paths": {"field along a": -0.536, "field along c": 0.162, "mean": -0.304}, "equal_relaxation_times": {"field along a": -0.546, "field along c": -0.017, "mean": -0.37}}, "HSE06": {"equal_mean_free_paths": {"field along a": -0.378, "field along c": 0.401, "mean": -0.118}, "equal_relaxation_times": {"field along a": -0.392, "field along c": 0.047, "mean": -0.246}}, "r²SCAN with spin–orbit coupling": {"equal_mean_free_paths": {"field along a": -0.598, "field along c": -0.238, "mean": -0.478}, "equal_relaxation_times": {"field along a": -0.49, "field along c": -0.178, "mean": -0.386}}}, "its_mean_for_equal_paths": {"sign": "All 5 methods with a value have it negative, though they share that assumption.", "range_across_methods_1e-10_m3_C": 0.36, "as_percent_of_their_mean_size": 150.0}, "by_band_in_r²SCAN_for_equal_paths": {"about": "The bands near the Fermi level, upwards in energy, but for those with next to no part. Two that a screw axis sticks together on a face of the zone count as one.", "bands": [{"percent_of_the_conductivity": 0.6, "part_of_the_mean_Hall_coefficient_1e-10_m3_C": 0.143}, {"percent_of_the_conductivity": 47.1, "part_of_the_mean_Hall_coefficient_1e-10_m3_C": 1.11}, {"percent_of_the_conductivity": 52.3, "part_of_the_mean_Hall_coefficient_1e-10_m3_C": -1.43}]}, "magnetoresistance": {"about": "The rise of the resistivity in a field, in % and to no finer than 0.001, for equal paths. It depends only on the field times the path. A mean is over fields and currents along x, y and z. These values have no lab check.", "transverse_mean": {"r²SCAN": {"100 T nm": 1.3, "1000 T nm": 29.0}, "PBEsol": {"100 T nm": 1.3, "1000 T nm": 28.0}, "LAK": {"100 T nm": 1.4, "1000 T nm": 30.0}, "HSE06": {"100 T nm": 1.3, "1000 T nm": 28.0}, "r²SCAN with spin–orbit coupling": {"100 T nm": 1.1, "1000 T nm": 29.0}}, "longitudinal_mean": {"r²SCAN": {"100 T nm": 0.5, "1000 T nm": 8.4}, "PBEsol": {"100 T nm": 0.46, "1000 T nm": 8.0}, "LAK": {"100 T nm": 0.58, "1000 T nm": 9.2}, "HSE06": {"100 T nm": 0.45, "1000 T nm": 8.1}, "r²SCAN with spin–orbit coupling": {"100 T nm": 0.45, "1000 T nm": 9.1}}, "in_r²SCAN_at_100_T_nm": {"field along x": {"current along x": 0.49, "current along y": 1.0, "current along z": 1.9}, "field along y": {"current along x": 1.0, "current along y": 0.49, "current along z": 1.9}, "field along z": {"current along x": 1.0, "current along y": 1.0, "current along z": 0.53}}}, "Fermi_surface": {"r²SCAN": {"rho_lambda_1e-16_ohm_m2": {"along a": 8.69, "along c": 8.64, "mean": 8.67}, "mean_speed_1e5_m_s": 13.2, "ballistic_conductance_1e15_S_m2": {"(001)": 0.846, "(100)": 0.87, "(110)": 0.842, "(101)": 0.86, "(111)": 0.859}}, "PBEsol": {"rho_lambda_1e-16_ohm_m2": {"along a": 8.7, "along c": 8.55, "mean": 8.65}, "mean_speed_1e5_m_s": 12.5, "ballistic_conductance_1e15_S_m2": {"(001)": 0.85, "(100)": 0.869, "(110)": 0.845, "(101)": 0.859, "(111)": 0.862}}, "LAK": {"rho_lambda_1e-16_ohm_m2": {"along a": 8.7, "along c": 8.82, "mean": 8.74}, "mean_speed_1e5_m_s": 13.3, "ballistic_conductance_1e15_S_m2": {"(001)": 0.834, "(100)": 0.871, "(110)": 0.836, "(101)": 0.861, "(111)": 0.853}}, "HSE06": {"rho_lambda_1e-16_ohm_m2": {"along a": 8.6, "along c": 8.66, "mean": 8.62}, "mean_speed_1e5_m_s": 14.7, "ballistic_conductance_1e15_S_m2": {"(001)": 0.841, "(100)": 0.876, "(110)": 0.849, "(101)": 0.866, "(111)": 0.865}}, "r²SCAN with spin–orbit coupling": {"rho_lambda_1e-16_ohm_m2": {"along a": 9.02, "along c": 9.3, "mean": 9.11}, "mean_speed_1e5_m_s": 12.6, "ballistic_conductance_1e15_S_m2": {"(001)": 0.792, "(100)": 0.834, "(110)": 0.808, "(101)": 0.823, "(111)": 0.823}}}, "at_0_K": {"Hall_coefficient_1e-10_m3_C": {"r²SCAN": {"equal_mean_free_paths": {"field along a": -0.351, "field along c": 0.42, "mean": -0.094}, "equal_relaxation_times": {"field along a": -0.489, "field along c": -0.007, "mean": -0.329}}}, "largest_change_of_a_component_with_finer_meshes_and_sheets_in_r²SCAN": {"equal_mean_free_paths": {"1e-10_m3_C": 0.001, "percent_of_the_largest_component": 0.3}, "equal_relaxation_times": {"1e-10_m3_C": 0.001, "percent_of_the_largest_component": 0.2}}}, "copper_calculated_likewise": {"Hall_coefficient_at_295_K_1e-10_m3_C": {"with_the_phonons'_scattering": {"r²SCAN": -0.399, "PBEsol": -0.389, "RPBE": -0.477}, "equal_mean_free_paths": {"r²SCAN": -0.357, "PBEsol": -0.358, "LAK": -0.35, "HSE06": -0.375}, "equal_relaxation_times": {"r²SCAN": -0.452, "PBEsol": -0.453, "LAK": -0.444, "HSE06": -0.472}}, "transverse_magnetoresistance_at_100_T_nm_percent": {"r²SCAN": 0.027, "PBEsol": 0.027, "LAK": 0.027, "HSE06": 0.028}}, "structure_in_r²SCAN": {"conventional_cell": {"lengths_A": [2.8958, 2.8958, 10.2656], "angles_deg": [90.0, 90.0, 90.0]}, "primitive_vectors_A": [[-1.4479, 1.4479, 5.1328], [1.4479, -1.4479, 5.1328], [1.4479, 1.4479, -5.1328]], "fractional_sites": [["Au", 0.3583, 0.3583, 0.0], ["Au", 0.6417, 0.6417, 0.0], ["Be", 0.0, 0.0, 0.0]]}, "notes_on_the_results": {"doubts": ["The mean Hall coefficient's sign depends on the scattering: r²SCAN's for equal paths is the opposite of that for the phonons' own scattering in PBEsol, and so may be wrong.", "In r²SCAN its bands' parts of the mean Hall coefficient for equal paths nearly cancel, so unequal scattering could change even its sign."]}, "run_times": ["r²SCAN relaxation of the crystal, with a search for lower electronic states, in our DFT code (3 atoms): 310 s on 32 vCPUs (AMD EPYC 9755).", "r²SCAN Fermi sheets at 295 K, with their orbits in a magnetic field, in our DFT code, in which at least one calculation stopped for want of memory: 24 s on 16 vCPUs (AMD EPYC).", "r²SCAN Fermi sheets at 295 K, with their orbits in a magnetic field, in our DFT code (3 atoms): 93 s on 16 vCPUs (AMD EPYC).", "r²SCAN Fermi sheets at 0 K, with their orbits in a magnetic field, in our DFT code, 2 runs (3 atoms): 81 to 89 s each on 16 vCPUs (Intel Xeon).", "PBEsol Fermi sheets at 295 K, with their orbits in a magnetic field, in our DFT code, in which at least one calculation stopped for want of memory: 24 s on 16 vCPUs (AMD EPYC).", "PBEsol Fermi sheets at 295 K, with their orbits in a magnetic field, in our DFT code (3 atoms): 62 s on 16 vCPUs (AMD EPYC).", "LAK Fermi sheets at 295 K, with their orbits in a magnetic field, in our DFT code, in which at least one calculation stopped for want of memory: 29 s on 16 vCPUs (AMD EPYC).", "LAK Fermi sheets at 295 K, with their orbits in a magnetic field, in our DFT code (3 atoms): 53 s on 16 vCPUs (AMD EPYC 9755).", "HSE06 Fermi sheets at 295 K, with their orbits in a magnetic field, in our DFT code, in which at least one calculation stopped for want of memory: 36 s on 16 vCPUs (AMD EPYC).", "HSE06 Fermi sheets at 295 K, with their orbits in a magnetic field, in our DFT code (3 atoms): 82 s on 16 vCPUs (Intel Xeon).", "r²SCAN with spin–orbit coupling Fermi sheets at 295 K, with their orbits in a magnetic field, in our DFT code, in which at least one calculation stopped for want of memory: 58 s on 16 vCPUs (AMD EPYC).", "r²SCAN with spin–orbit coupling Fermi sheets at 295 K, with their orbits in a magnetic field, in our DFT code (3 atoms): 75 s on 16 vCPUs (Intel Xeon).", "r²SCAN phonons and their Hall coefficient, in our DFT code (3 atoms): 3,379 s on 32 vCPUs (AMD EPYC 9755).", "PBEsol relaxation of the crystal, with a search for lower electronic states, in our DFT code (3 atoms): 274 s on 32 vCPUs (Intel Xeon).", "PBEsol phonons and their Hall coefficient, in our DFT code (3 atoms): 1,600 s on 32 vCPUs (AMD EPYC).", "RPBE relaxation of the crystal, with a search for lower electronic states, in our DFT code (3 atoms): 218 s on 32 vCPUs (AMD EPYC 9755).", "RPBE phonons and their Hall coefficient, in our DFT code (3 atoms): 1,984 s on 32 vCPUs (Intel Xeon).", "r²SCAN Fermi sheets at 295 K, for the sum over their triangles, in our DFT code (3 atoms): 138 s on 16 vCPUs (AMD EPYC).", "PBEsol Fermi sheets at 295 K, for the sum over their triangles, in our DFT code (3 atoms): 41 s on 16 vCPUs (AMD EPYC).", "LAK Fermi sheets at 295 K, for the sum over their triangles, in our DFT code (3 atoms): 47 s on 16 vCPUs (Intel Xeon).", "HSE06 Fermi sheets at 295 K, for the sum over their triangles, in our DFT code (3 atoms): 71 s on 16 vCPUs (AMD EPYC).", "r²SCAN with spin–orbit coupling Fermi sheets at 295 K, for the sum over their triangles, in our DFT code (3 atoms): 127 s on 16 vCPUs (Intel Xeon)."]}